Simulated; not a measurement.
{"formula": "Ru", "space_group": "P6_3/mmc", "property": "sound speeds, the Debye temperature, and rough estimates of the thermal conductivity", "method": {"name": "Christoffel's equation for sound, starting from the crystal as relaxed in optB86b-vdW", "program": "VASP 6.6.1", "run_in": "optB86b-vdW", "by_quantity": ["Debye temperature, longitudinal speed of sound, transverse speed of sound: optB86b-vdW, from the elastic constants"], "in_general": "The elastic constants, from strained cells in the ground state's own method, give the speeds and the Debye temperature. Cahill's model gives the conductivity of a glass, and Slack's formula a rough one for the crystal, with no scattering calculated and the anharmonicity guessed from Poisson's ratio. In our test on 51 measured crystals, with r²SCAN's elastic constants, Slack's was typically off by a factor of 2.6, either way. The ground state's own program gives the stresses. Our own scripts fit the elastic constants to them, and apply the published formulas."}, "structure": {"cell": {"a": 2.707, "c": 4.271}, "sites": [["Ru", "2c", "1/3", "2/3", 0.25]], "relaxed_in": "optB86b-vdW", "starting_structure": "a measured one from the Crystallography Open Database"}, "values": {"longitudinal_sound_speed_of_a_polycrystal_in_km/s": 6.99, "shear_sound_speed_of_a_polycrystal_in_km/s": 4.07, "Debye_mean_of_the_sound_speeds_in_km/s": 4.51, "highest_sound_speed_in_any_direction_in_km/s": 7.38, "lowest_sound_speed_in_any_direction_in_km/s": 3.96, "acoustic_impedance_of_a_polycrystal_in_MRayl": 86.5, "Debye_temperature_from_the_elastic_constants_in_K": 563, "least_lattice_thermal_conductivity_at_300_K_by_Cahill's_model_in_W/(m_K)": 1.21, "lattice_thermal_conductivity_at_300_K_by_Slack's_formula_in_W/(m_K)": null}, "notes_on_the_results": {"notes": ["Sound, from the elastic constants by VASP's optB86b-vdW: in a polycrystal 6.99 km/s lengthwise and 4.07 in shear, from a bulk modulus of 331 GPa, a shear modulus of 205 GPa and a density of 12.38 g/cm³. Its acoustic impedance is 86.5 MRayl.", "The three waves' speeds in km/s are 6.94, 4.03 and 3.96 along a; 7.38, 3.96 and 3.96 along c. Over all directions they range from 3.96 to 7.38.", "Debye temperature: 563 K, from a mean speed of 4.51 km/s, which is over the single crystal's directions and weights the slowest waves most.", "Cahill's model gives 1.21 W/(m K) at 300 K for the conductivity that its lattice would have as a glass, which is roughly the least that it could have.", "In optB86b-vdW it is a metal, whose electrons carry and scatter heat, so Slack's estimate is left out."]}, "run_times": {"this_calculation": ["The learned potential PET-OMat, finite-difference Hessian to precondition DFT's relaxation, 4 runs (2 atoms): 1 to 11 s each on 4 vCPUs (AMD EPYC), summing to 21 s.", "VASP, optB86b-vdW relaxation in a fixed cell for the elastic constants, 4 runs (2 atoms, 17,100 k-points): from 65 s (1 step) to 13 min (2 steps) on 16 vCPUs, summing to 24 min.", "Together these used 6.4 vCPU-hours."]}}